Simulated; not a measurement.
{"formula": "CsNaTcO4", "space_group": "I-4", "property": "altermagnetism and spin splitting", "method": {"name": "r²SCAN+rVV10", "program": "dft", "known_error": "Its classing of a given order agreed with a second analysis for all 137 antiferromagnets in our tests, so it is as sure as the calculated order and structure."}, "notes": ["These values belong to the calculated collinear order, which may well not be the real one, and another order would have others.", "In the calculated order, spins are opposed in half of the Tc–Tc pairs at 6.09 Å and in all at 6.32 Å. The real crystal's pattern can be another.", "The remaining notes are on the crystal's structure and ground state.", "Without a U, the gap in r²SCAN+rVV10 of a compound with moments on an open d shell can be several times too narrow.", "r²SCAN+rVV10 can choose the wrong magnetic order, or give one to a crystal that really has none."], "caution": "The crystal's structure or ground state is in some doubt; see the notes after the results.", "structure": {"cell": {"a": 6.324, "c": 8.264}, "sites": [["Cs", "2a", 0, 0, 0], ["Na", "2b", 0, 0, 0.5], ["Tc", "2c", 0, 0.5, 0.25], ["O", "8g", 0.1075, 0.2841, 0.3573]], "relaxed_in": "r²SCAN+rVV10", "starting_structure": "a calculated one from the Alexandria database"}, "values": {"is_altermagnet": false, "largest_spin_moment_within_a_sphere_μB": 0.4}, "ground_state": {"method": "r²SCAN+rVV10", "program": "dft", "energy_above_hull_meV_per_atom": 109, "magnetic_order": "antiferromagnetic", "kind_of_order_is_decided_in_this_method": false}, "notes_on_the_results": {"notes": ["It isn't an altermagnet, since a translation takes one spin's atoms to the other's, which makes the two spins' bands the same at every k-point. None of the orders that were searched is one.", "The remaining notes are on the crystal's structure and ground state.", "The magnetic order is undecided, since the lowest states are too close to rank with confidence.", "The gap depends on the order: in r²SCAN+rVV10 and on the same k-points, another state, with a net moment of 1.0 μB per formula unit, has a gap that is 0.11 eV narrower."]}}